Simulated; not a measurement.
{"formula": "BiCl", "space_group": "C2/m", "property": "spin–orbit splittings at the band edges", "method": {"name": "r²SCAN with spin–orbit coupling", "program": "dft", "known_error": "In our tests on 11 semiconductors with no atom heavier than tellurium, r²SCAN's split-off energies were typically 5% under the measured ones (in Carrier and Wei, arXiv:cond-mat/0403409), while its gaps are usually too narrow, and its spin splittings have had only one test against measurement (Sakano et al., arXiv:1205.3005)."}, "notes": ["The bands, and so the gap, were made self-consistent with spin–orbit coupling, with no atom moved.", "The crystal has an inversion, which with time reversal keeps every level twofold, so no band's spins are split.", "Coordinates of k are in the reciprocal axes of the conventional cell.", "The remaining notes are on the crystal's structure and ground state.", "The ground state's two gaps alone don't show whether spin–orbit coupling has inverted the bands.", "Without spin–orbit coupling, the gap in r²SCAN+rVV10 of a compound of Pb, Bi or Po can be far wider than the real one, as it is in PbTe and Bi₂Te₃.", "With spin–orbit coupling a gap in r²SCAN+rVV10 is usually too narrow, unless the bands are inverted, so it needn't be nearer the real one than the gap without."], "caution": "Some of these results are doubtful; see the notes after them.", "values": {"r²SCAN_gap_without_the_coupling_eV": 0.75, "r²SCAN_gap_with_the_coupling_eV": 0.07, "valence_top_at": "zone-boundary point k = (1, 0, 0)", "conduction_bottom_at": "near k = (0.93, 0, −0.33)", "valence_spin_splitting_meV": 0, "valence_spin_splitting_coefficient_α_eV_Å": 0, "conduction_spin_splitting_meV": 0, "conduction_spin_splitting_coefficient_α_eV_Å": 0}, "structure": {"cell": {"a": 12.751, "b": 4.16, "c": 9.965, "beta": 109.32}, "sites": [["Bi", "4i", 0.1636, 0, 0.4921], ["Bi", "4i", 0.2213, 0, 0.8143], ["Cl", "4i", 0.127, 0, 0.134], ["Cl", "4i", 0.432, 0, 0.233]], "relaxed_in": "r²SCAN+rVV10", "starting_structure": "a guess, made by putting other elements into another crystal's structure, and relaxing or resizing it with learned potentials"}, "ground_state": {"method": "r²SCAN+rVV10", "program": "dft", "energy_above_hull_meV_per_atom": 40, "magnetic_order": "none"}, "notes_on_the_results": {"notes": ["In so narrow a gap the coupling may have inverted the bands, which this calculation doesn't check.", "Without the coupling, neither edge is a threefold level that lies clear of the other bands, so no split-off energy is given.", "The remaining notes are on the crystal's structure and ground state.", "The crystal's relaxation moved far from the starting structure.", "Another structure of this formula, one built by analogy with a form of BiBr, in space group C2/m too but with its atoms arranged differently, lies 8 meV per atom below the crystal."]}, "run_times": {"this_property": ["r²SCAN single point, 2 runs (8 atoms): 8 s (36 k-points) and 20 s (150 k-points) on 4 vCPUs (Intel Xeon).", "r²SCAN single point with band energies (8 atoms, 120 k-points, bands at 169 k-points): 14 s on 16 vCPUs (Intel Xeon).", "r²SCAN single point with band energies, 3 runs (8 atoms, 120 k-points): from 21 s (bands at 10 k-points) to 26 s (bands at 21 k-points) on 4 vCPUs (Intel Xeon), summing to 69 s.", "r²SCAN+SOC single point with band energies (8 atoms, 81 k-points, with a search for the band edges over many further k-points): 50 s on 16 vCPUs (Intel Xeon).", "Together these used 24 vCPU-minutes."]}}